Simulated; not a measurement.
{"formula": "FeF3", "space_group": "C2/m", "property": "Bader charges", "method": {"name": "r²SCAN+U+rVV10 (U = 2.5 eV on Fe), with Bader's analysis of the density", "program": "our DFT code", "known_error": "In our tests on over 100 crystals, our DFT code's and VASP's mean charges of an element differed by 0.01 e in the median, and by about 0.3 e at most, in perchlorates, where our DFT code's match a calculation with all the electrons."}, "notes": ["A Bader charge is not an oxidation state: in a salt it's usually smaller, and in an alloy it also counts how the atoms share the space.", "Our own script averages the atoms' charges, and gives any maximum of the density on a bond between two like atoms of a non-metal or metalloid to those atoms.", "The remaining notes are on the crystal's structure and ground state.", "In our tests on five chlorides and bromides, the gap in r²SCAN with a U was up to 1.5 eV too narrow. We have tested no fluoride, whose gap may be several eV too narrow.", "r²SCAN+U+rVV10 can choose the wrong magnetic order, or give one to a crystal that really has none."], "values": {"mean_charges_e": {"Fe": 2.14, "F": -0.71}, "mean_basin_volumes_Å3": {"Fe": 7.4, "F": 15.0}}, "structure": {"cell": {"a": 5.285, "b": 9.118, "c": 4.707, "beta": 111.55}, "sites": [["Fe", "4g", 0, 0.1664, 0], ["F", "4i", 0.1968, 0, 0.238], ["F", "8j", 0.2361, 0.1876, 0.7673]], "relaxed_in": "r²SCAN+U+rVV10 (U = 2.5 eV on Fe)", "starting_structure": "a calculated one from the Open Quantum Materials Database"}, "ground_state": {"method": "r²SCAN+U+rVV10", "program": "our DFT code", "energy_above_hull_meV_per_atom": 120, "magnetic_order": "antiferromagnetic"}, "notes_on_the_results": {"notes": ["The remaining notes are on the crystal's structure and ground state.", "The crystal lies 120 meV per atom above another structure of this formula, a measured one (COD 1000476) in space group R-3c."]}, "run_times": {"this_property": ["Our DFT code, r²SCAN+U+rVV10 single point with Bader charges (8 atoms, 336 k-points, spin-polarised): 25 s on 16 vCPUs (Intel Xeon)."]}}